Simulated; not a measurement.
{"formula": "CsZnBP2O8", "space_group": "P-1", "property": "dielectric response", "method": {"name": "r²SCAN perturbation theory, at 0 K", "program": "dft", "known_error": "In our tests against measurements, in r²SCAN, electronic permittivities of main-group and closed-shell compounds were typically 4% too high (65 crystals), and static ones under 20 were 4% off (85, mostly measured at room temperature)."}, "notes": ["The indices and the reflectance, at normal incidence, hold well below the gap and above the vibrations, and the polarisability is by Clausius and Mossotti's relation. A single permittivity is a mean over directions, and the single index and the reflectance follow from the mean electronic permittivity. The principal indices are listed lowest first, and the birefringence is their spread.", "Tensors have x along a and y in the plane of a and b, and a Born tensor is that of the atom at its site's listed position, with a row for each direction of the field. An element's sites are numbered in the structure's order.", "The listed frequencies are harmonic, at Γ and transverse, with each degenerate set given once. Stability away from Γ wasn't calculated.", "The remaining notes are on the crystal's structure and ground state.", "The gap in r²SCAN is typically 20 to 30% too narrow, by our tests."], "values": {"static_permittivity": 6.21, "electronic_permittivity": 2.46, "ionic_permittivity": 3.75, "refractive_index": 1.57, "principal_refractive_indices": [1.561, 1.569, 1.578], "birefringence": 0.017, "reflectance_below_the_gap": 0.049, "electronic_polarisability_Å3_per_formula_unit": 14.7, "static_permittivity_tensor": [[5.62, 0.15, 0.77], [0.15, 5.78, -0.27], [0.77, -0.27, 7.24]], "electronic_permittivity_tensor": [[2.46, 0.01, 0.01], [0.01, 2.49, -0.01], [0.01, -0.01, 2.44]], "born_charges_e": [{"site": "Cs", "mean": 1.35, "tensor": [[1.32, 0.04, -0.1], [0.03, 1.36, 0.05], [-0.1, 0.04, 1.37]]}, {"site": "Zn", "mean": 2.07, "tensor": [[1.87, -0.01, 0.14], [-0.06, 2.22, 0.15], [0.21, -0.09, 2.14]]}, {"site": "B", "mean": 2.72, "tensor": [[3.14, -0.06, 0.22], [0.07, 2.57, -0.55], [-0.28, -0.08, 2.44]]}, {"site": "P1", "mean": 3.43, "tensor": [[3.38, -0.28, 0.04], [0.27, 3.79, -0.06], [0.42, 0.09, 3.11]]}, {"site": "P2", "mean": 3.46, "tensor": [[3.4, 0.46, 0], [-0.03, 3.25, -0.12], [-0.14, -0.16, 3.72]]}, {"site": "O1", "mean": -1.65, "tensor": [[-1.81, -0.7, 0.34], [-0.81, -1.89, 0.36], [0.31, 0.23, -1.25]]}, {"site": "O2", "mean": -1.56, "tensor": [[-1.7, 0.29, -0.44], [0.23, -1.36, 0.39], [-0.46, 0.33, -1.61]]}, {"site": "O3", "mean": -1.73, "tensor": [[-1.83, 1.07, -0.02], [0.89, -2.22, 0.02], [-0.04, -0.05, -1.16]]}, {"site": "O4", "mean": -1.56, "tensor": [[-1.23, -0.23, -0.21], [-0.36, -1.88, -0.7], [-0.29, -0.6, -1.57]]}, {"site": "O5", "mean": -1.75, "tensor": [[-2.41, -0.47, 0.8], [-0.43, -1.3, 0.22], [0.88, 0.17, -1.54]]}, {"site": "O6", "mean": -1.66, "tensor": [[-1.81, 0.15, -0.82], [0.21, -1.03, 0.25], [-0.68, 0.09, -2.12]]}, {"site": "O7", "mean": -1.6, "tensor": [[-1.1, 0.02, 0.07], [0.06, -1.23, 0.05], [0.21, -0.05, -2.47]]}, {"site": "O8", "mean": -1.52, "tensor": [[-1.2, -0.29, -0.02], [-0.06, -2.29, -0.05], [-0.02, 0.07, -1.07]]}], "infrared_active_frequencies_cm-1": [48, 64, 72, 120, 132, 144, 167, 185, 234, 247, 296, 324, 331, 363, 396, 417, 434, 491, 509, 527, 562, 574, 594, 611, 700, 843, 885, 939, 972, 1026, 1045, 1094, 1114, 1134, 1183, 1194], "permittivity_that_each_adds": [0.95, 0.44, 0.37, 0.01, 0.22, 0.11, 0.19, 0.14, 0.08, 0.07, 0.01, 0.0, 0.01, 0.0, 0.08, 0.03, 0.02, 0.08, 0.06, 0.05, 0.05, 0.01, 0.1, 0.02, 0.02, 0.04, 0.03, 0.08, 0.11, 0.18, 0.05, 0.0, 0.03, 0.08, 0.0, 0.02], "other_optical_frequencies_cm-1": [40, 51, 57, 81, 93, 111, 115, 129, 141, 159, 172, 219, 244, 273, 280, 346, 375, 398, 446, 455, 478, 506, 529, 548, 574, 596, 618, 670, 848, 926, 968, 969, 1003, 1030, 1066, 1109, 1121, 1135, 1186], "highest_polar_longitudinal_frequency_cm-1": 1233}, "structure": {"cell": {"a": 7.53, "b": 7.903, "c": 8.032, "alpha": 117.93, "beta": 102.84, "gamma": 104.64}, "sites": [["Cs", "2i", 0.2377, 0.3494, 0.0939], ["Zn", "2i", 0.2965, 0.7077, 0.7572], ["B", "2i", 0.2028, 0.9342, 0.4336], ["P", "2i", 0.0567, 0.2279, 0.4346], ["P", "2i", 0.4601, 0.901, 0.2277], ["O", "2i", 0.0475, 0.7602, 0.4147], ["O", "2i", 0.0851, 0.8029, 0.7555], ["O", "2i", 0.1019, 0.0297, 0.3499], ["O", "2i", 0.2476, 0.426, 0.5492], ["O", "2i", 0.2979, 0.8302, 0.3011], ["O", "2i", 0.3428, 0.0917, 0.6469], ["O", "2i", 0.399, 0.7203, 0.0086], ["O", "2i", 0.4867, 0.1108, 0.2576]], "relaxed_in": "r²SCAN", "starting_structure": "a measured one from the Crystallography Open Database"}, "ground_state": {"method": "r²SCAN", "program": "dft", "energy_above_hull_meV_per_atom": 0, "magnetic_order": "none"}, "notes_on_the_results": {"notes": ["Of the 3.75 that the ions add to the mean permittivity, 0.95 comes from the vibration at 48 cm⁻¹ (kinetic energy 66% Cs and 18% O), 0.44 from that at 64 cm⁻¹ (66% Cs, 16% O and 10% Zn) and 0.37 from that at 72 cm⁻¹ (66% Cs and 17% O). The polar vibrations' mean frequency, weighted by what each adds and taken over inverse squares, is 77 cm⁻¹.", "The lowest optical vibration's kinetic energy is 97% Cs, and the highest one's 59% O and 40% P.", "The structure's symmetry forbids piezoelectricity."]}, "run_times": {"this_property": ["r²SCAN DFPT Γ-point phonons, permittivity and Born charges with their ground state (26 atoms, 3×3×3 k-mesh, further k-points of its own for the field's response): 37 s on 16 vCPUs (AMD EPYC)."]}}